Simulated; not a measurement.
{"material": "amorphous SiO₂/largely crystalline HfO₂ with an oxide layer of 75% Li and 25% Th", "family": "dipole layers between amorphous silica and largely crystalline hafnia", "design": {"dopant": "Th", "codopant": "Li", "share": 75}, "added_cations_1e14_per_cm2": {"Li": 5.44, "Th": 1.81}, "method": "Learned potentials made this structure. NEP89 quenched the two films, and PET-MAD relaxed them, and then, with every mass set to 25 u, melted the middle of the stack at 5000 K, held it at 3200 K for 4.5 ps, cooled it to 1400 K in 9 ps and then to 100 K, and relaxed it. r²SCAN at 500 eV (PAW, Γ point, dipole correction) then relaxed it for up to 12 steps, towards 0.12 eV/Å. Atoms tagged 0 stayed where the potentials put them, and those tagged 2 moved as one body. The undoped stacks' and crystalline oxides' values were calculated beforehand in the DFT code, with the same PAW files. A threshold shift is the vacuum step of a blank, which is the same stack with a layer of HfO₂, less this stack's.", "check_against_measurements": "This method missed its check: for six elements, differences between mean shifts were 0.32 V off, where 0.25 was allowed and predicting no change gives 0.44. That supports a large change's direction, and not its size. The other quantities are unchecked. No measured shift was compared for Li. No measured shift was compared for Th.", "limits": "There is no silicon channel, gate metal or fixed charge, and the layer was put at the interface by hand. The potentials have no explicit long-range electrostatics. PET-MAD's energies favour large dipoles more than r²SCAN's do, so it probably exaggerates differences between layers. The slab's free faces can set its gap. The melt's height is fixed by an assumed volume for each oxide, which the added thickness mostly repeats.", "note": "This is one small glass. Its step scatters from glass to glass by 0.6 to 1.2 V, depending on the layer, so only the mean of many is a prediction. A state's shares are as the DFT code divides it among the atoms, and another division would give other shares.", "zero_of_the_shifts": "The blank only adds HfO₂ to HfO₂, which should shift nothing, yet its vacuum step lies 0.26 ± 0.05 V from that of the stack with no layer, for an unknown cause. So the zero of these shifts is unsure by about that much, and those from the blank were mostly more negative than the measured ones.", "threshold_shift_of_all_cells_V": {"mean": -0.895, "standard_error": 0.072, "cells": 128, "mean_from_the_stack_with_no_layer": -0.631}, "r2SCAN": {"vacuum_step_hafnia_less_silica_eV": -0.452, "slab_gap_eV": 4.219, "highest_filled_state_shares": {"O": 0.93, "Si": 0.0, "Hf": 0.06, "Li": 0.0, "Th": 0.0}, "lowest_empty_state_shares": {"O": 0.41, "Si": 0.0, "Hf": 0.56, "Li": 0.0, "Th": 0.03}, "threshold_shift_V": -1.934, "largest_force_left_eV_per_angstrom": 0.058, "dopants": {"Li": {"effective_coordination_number": 3.01, "oxygen_bond_angstrom": 1.962, "share_of_its_oxygens_on_Si": 0.83, "share_of_its_oxygens_on_Hf": 0.33}, "Th": {"effective_coordination_number": 6.23, "oxygen_bond_angstrom": 2.365, "share_of_its_oxygens_on_Si": 0.43, "share_of_its_oxygens_on_Hf": 0.64}}, "Si_O_Si_bridges": 40, "oxygens_on_one_Si": 16, "O_O_bonds": 0}, "structure_from_the_learned_potentials": {"cell_angstrom": [10.5, 10.5, 28.0], "elements": "O Si Si Si O O O Si O O O Si Si O Si O Si Si Si O Si O O Si O O O Si Si O O O O O Si O O Si O O Si O O O O Si O O Si O O O O Si O Si O O O Si Si O O Si O O O O O O O O Hf O O Hf O O O O Hf O O Hf Hf O Hf O O O Hf O Hf O O O O O Hf O Hf O O O Hf O O Hf O O Hf Hf O O Hf O O O O Hf Hf O O O O Hf O Hf O O Hf O O O Hf O O O Hf O Hf O O Hf O O Li Li Th Li Li Li O O O O Th Li O", "tags": "111000111110010001101110010110011100010110000011001010110000011100100001212122111212211222111112212121112212111121222211221111222212112222221121111111111111111", "positions_angstrom": [[4.879, 3.88, 14.811], [4.186, 4.53, 11.41], [6.377, 7.394, 9.164], [1.159, 3.825, 5.971], [6.919, 7.622, 5.987], [6.469, 1.469, 6.208], [10.26, 4.163, 9.905], [9.22, 3.609, 11.052], [5.435, 8.42, 9.926], [7.389, 0.29, 11.067], [5.979, 1.783, 12.695], [8.874, 3.632, 6.296], [10.361, 4.846, 8.472], [9.93, 6.156, 14.179], [3.841, 4.795, 5.775], [1.033, 4.197, 7.558], [7.846, 0.888, 6.886], [8.174, 1.14, 9.956], [4.188, 9.443, 10.134], [4.77, 3.497, 5.376], [7.034, 5.716, 11.739], [9.752, 0.885, 9.969], [4.388, 5.428, 18.877], [8.081, 8.376, 6.87], [1.217, 0.791, 8.208], [8.402, 4.871, 11.613], [1.856, 8.238, 7.388], [5.608, 0.21, 16.643], [0.503, 0.002, 9.427], [8.982, 2.022, 6.59], [10.392, 9.069, 8.84], [5.75, 4.699, 11.861], [4.0, 7.402, 13.511], [7.085, 6.876, 12.816], [2.26, 1.358, 7.105], [3.602, 4.779, 7.374], [3.718, 9.927, 8.598], [8.405, 10.429, 15.483], [2.317, 4.683, 5.182], [8.034, 2.773, 10.161], [0.914, 6.773, 14.128], [7.567, 8.204, 8.43], [1.594, 2.268, 5.956], [10.159, 4.002, 5.345], [4.715, 6.122, 5.453], [6.066, 3.047, 6.259], [3.537, 6.008, 11.245], [4.731, 0.239, 10.918], [0.318, 7.854, 7.864], [0.245, 6.421, 8.638], [6.035, 9.538, 12.928], [8.157, 9.908, 6.329], [5.12, 9.308, 16.035], [4.162, 3.597, 8.316], [9.958, 2.729, 12.119], [3.147, 7.27, 12.179], [7.372, 3.883, 5.735], [3.384, 2.216, 7.917], [7.768, 0.681, 8.471], [3.17, 9.232, 7.222], [5.41, 7.195, 6.463], [4.212, 3.895, 9.885], [6.912, 6.227, 10.142], [5.986, 0.326, 12.003], [5.585, 6.609, 7.978], [2.811, 0.039, 6.329], [1.388, 10.459, 10.736], [9.612, 7.793, 6.743], [8.996, 4.578, 7.619], [4.389, 8.449, 6.531], [5.712, 3.369, 7.831], [3.18, 8.541, 11.1], [4.263, 10.472, 22.389], [10.143, 4.002, 16.312], [5.736, 10.473, 21.004], [3.173, 10.278, 18.706], [2.971, 8.73, 22.761], [8.256, 6.972, 20.81], [5.54, 1.328, 15.534], [7.055, 5.334, 19.089], [2.961, 3.827, 14.439], [8.259, 3.472, 20.811], [9.602, 8.874, 18.391], [4.264, 3.473, 22.392], [6.848, 5.226, 21.295], [4.34, 8.652, 18.753], [8.732, 5.229, 15.555], [5.731, 6.974, 21.002], [0.164, 1.722, 22.812], [0.164, 8.724, 22.814], [6.422, 2.642, 14.419], [1.064, 8.081, 15.066], [8.35, 3.361, 18.639], [7.238, 8.685, 19.146], [2.138, 3.802, 17.042], [3.01, 10.474, 20.803], [5.411, 8.722, 22.817], [1.75, 8.677, 19.136], [9.516, 3.472, 22.392], [1.981, 6.944, 17.214], [1.597, 5.227, 21.29], [7.326, 0.02, 16.869], [1.852, 5.189, 19.219], [1.923, 10.251, 17.071], [1.601, 1.725, 21.288], [0.48, 6.976, 20.999], [9.581, 1.744, 18.268], [6.851, 1.723, 21.297], [1.523, 7.248, 12.606], [9.903, 10.318, 16.157], [8.291, 10.435, 18.735], [8.399, 6.981, 18.54], [5.736, 3.474, 21.005], [7.479, 3.862, 16.902], [1.6, 8.725, 21.287], [0.485, 10.474, 20.998], [0.162, 5.224, 22.814], [5.409, 5.224, 22.818], [7.986, 9.08, 14.73], [3.303, 3.594, 18.694], [9.513, 6.974, 22.391], [8.262, 10.467, 20.811], [4.757, 6.416, 16.265], [7.208, 1.712, 19.222], [9.915, 6.8, 16.987], [0.64, 8.619, 17.028], [3.008, 3.475, 20.808], [9.518, 10.471, 22.391], [8.222, 5.226, 22.765], [8.224, 1.725, 22.766], [0.709, 5.288, 17.557], [2.968, 5.229, 22.761], [4.8, 0.615, 17.954], [9.593, 5.075, 18.793], [6.849, 8.723, 21.295], [3.004, 6.983, 20.805], [0.483, 3.476, 20.999], [2.972, 1.726, 22.76], [4.26, 6.975, 22.39], [5.412, 1.723, 22.817], [3.276, 7.08, 18.771], [1.815, 2.271, 14.781], [8.222, 8.723, 22.768], [5.78, 5.084, 17.384], [8.253, 1.349, 14.724], [3.292, 3.711, 12.458], [1.383, 8.956, 11.655], [7.789, 8.81, 12.793], [5.922, 7.802, 14.736], [6.963, 4.156, 9.232], [3.065, 6.909, 15.585], [0.811, 1.556, 11.64], [7.423, 6.5, 16.652], [4.867, 3.337, 17.62], [2.197, 1.762, 18.963], [1.974, 5.587, 14.615], [0.853, 1.777, 16.721], [9.294, 2.693, 13.829], [7.886, 4.059, 14.241]]}, "structure_after_r2SCAN": {"cell_angstrom": [10.5, 10.5, 28.0], "elements": "O Si Si Si O O O Si O O O Si Si O Si O Si Si Si O Si O O Si O O O Si Si O O O O O Si O O Si O O Si O O O O Si O O Si O O O O Si O Si O O O Si Si O O Si O O O O O O O O Hf O O Hf O O O O Hf O O Hf Hf O Hf O O O Hf O Hf O O O O O Hf O Hf O O O Hf O O Hf O O Hf Hf O O Hf O O O O Hf Hf O O O O Hf O Hf O O Hf O O O Hf O O O Hf O Hf O O Hf O O Li Li Th Li Li Li O O O O Th Li O", "tags": "111000111110010001101110010110011100010110000011001010110000011100100001212122111212211222111112212121112212111121222211221111222212112222221121111111111111111", "positions_angstrom": [[5.006, 4.139, 14.761], [4.305, 4.574, 11.341], [6.372, 7.403, 9.151], [1.159, 3.825, 5.971], [6.919, 7.622, 5.987], [6.469, 1.469, 6.208], [10.363, 4.078, 9.853], [9.306, 3.589, 10.998], [5.49, 8.481, 9.913], [7.4, 0.268, 11.068], [5.987, 1.884, 12.581], [8.874, 3.632, 6.296], [10.361, 4.846, 8.472], [9.943, 6.162, 13.722], [3.841, 4.795, 5.775], [1.033, 4.197, 7.558], [7.846, 0.888, 6.886], [8.201, 1.117, 9.956], [4.244, 9.507, 10.101], [4.77, 3.497, 5.376], [7.132, 5.697, 11.66], [9.755, 0.828, 9.98], [4.474, 5.25, 18.498], [8.081, 8.376, 6.87], [1.217, 0.791, 8.208], [8.525, 4.943, 11.384], [1.856, 8.238, 7.388], [5.604, 0.263, 16.306], [0.531, -0.005, 9.454], [8.982, 2.022, 6.59], [10.392, 9.069, 8.84], [5.87, 4.656, 11.8], [4.005, 7.32, 13.39], [7.138, 6.898, 12.699], [2.26, 1.358, 7.105], [3.602, 4.779, 7.374], [3.718, 9.927, 8.598], [8.405, 10.454, 15.117], [2.317, 4.683, 5.182], [8.081, 2.746, 10.17], [0.932, 6.736, 13.766], [7.567, 8.204, 8.43], [1.594, 2.268, 5.956], [10.159, 4.002, 5.345], [4.715, 6.122, 5.453], [6.066, 3.047, 6.259], [3.763, 6.076, 11.036], [4.754, 0.362, 10.798], [0.318, 7.854, 7.864], [0.245, 6.421, 8.638], [5.903, 9.59, 12.805], [8.157, 9.908, 6.329], [5.006, 9.403, 15.702], [4.162, 3.597, 8.316], [10.072, 2.748, 12.074], [3.231, 7.259, 11.995], [7.372, 3.883, 5.735], [3.384, 2.216, 7.917], [7.768, 0.681, 8.471], [3.17, 9.232, 7.222], [5.41, 7.195, 6.463], [4.263, 3.856, 9.874], [6.895, 6.223, 10.094], [5.956, 0.421, 11.93], [5.585, 6.609, 7.978], [2.811, 0.039, 6.329], [1.436, 10.495, 10.753], [9.612, 7.793, 6.743], [8.996, 4.578, 7.619], [4.389, 8.449, 6.531], [5.712, 3.369, 7.831], [3.265, 8.63, 11.088], [4.359, 10.356, 21.848], [10.195, 3.928, 15.737], [5.832, 10.357, 20.463], [3.24, 10.163, 18.206], [3.067, 8.613, 22.22], [8.352, 6.855, 20.269], [5.515, 1.411, 15.234], [7.14, 5.186, 18.549], [3.015, 3.842, 14.374], [8.355, 3.356, 20.27], [9.703, 8.718, 18.023], [4.36, 3.356, 21.851], [6.944, 5.109, 20.755], [4.423, 8.589, 18.367], [8.782, 5.26, 15.102], [5.827, 6.857, 20.461], [0.26, 1.606, 22.271], [0.26, 8.608, 22.274], [6.507, 2.791, 14.282], [1.084, 8.091, 14.633], [8.378, 3.28, 18.11], [7.317, 8.587, 18.594], [2.284, 3.73, 16.467], [3.106, 10.357, 20.262], [5.507, 8.605, 22.276], [1.838, 8.575, 18.59], [9.611, 3.356, 21.851], [1.975, 6.873, 16.749], [1.693, 5.111, 20.749], [7.302, -0.031, 16.45], [1.918, 5.049, 18.658], [1.976, 10.173, 16.55], [1.697, 1.608, 20.748], [0.576, 6.86, 20.458], [9.675, 1.709, 17.783], [6.947, 1.606, 20.756], [1.602, 7.154, 12.287], [9.847, 10.268, 15.888], [8.438, 10.354, 18.215], [8.443, 6.909, 18.06], [5.831, 3.357, 20.464], [7.481, 3.743, 16.322], [1.696, 8.609, 20.746], [0.58, 10.358, 20.457], [0.258, 5.108, 22.274], [5.505, 5.108, 22.277], [8.028, 9.14, 14.301], [3.369, 3.468, 18.225], [9.609, 6.857, 21.851], [8.358, 10.35, 20.27], [4.62, 6.573, 16.257], [7.313, 1.598, 18.688], [9.923, 6.719, 16.492], [0.716, 8.533, 16.658], [3.104, 3.359, 20.267], [9.614, 10.354, 21.85], [8.318, 5.109, 22.224], [8.32, 1.609, 22.226], [0.776, 5.204, 17.01], [3.064, 5.113, 22.22], [4.876, 0.624, 17.671], [9.665, 4.947, 18.233], [6.945, 8.607, 20.754], [3.1, 6.866, 20.265], [0.579, 3.359, 20.458], [3.068, 1.61, 22.219], [4.356, 6.859, 21.849], [5.508, 1.606, 22.277], [3.468, 6.953, 18.154], [1.91, 2.202, 14.327], [8.318, 8.606, 22.227], [5.762, 4.98, 16.904], [8.298, 1.424, 14.469], [3.377, 3.83, 12.394], [1.54, 9.141, 11.892], [7.713, 8.918, 12.416], [5.952, 7.883, 14.519], [6.948, 4.129, 9.292], [3.081, 6.975, 15.163], [1.111, 1.679, 11.832], [7.378, 6.445, 16.153], [4.978, 3.196, 17.251], [2.204, 1.666, 18.429], [1.923, 5.547, 14.376], [0.906, 1.67, 16.255], [9.379, 2.79, 13.727], [7.94, 4.13, 13.766]]}, "run_times": ["melt and quench of 2 cells with the learned potential PET-MAD, 64 runs (159 atoms): 2,558 to 6,768 s each on 4 vCPUs (AMD EPYC, Intel Xeon).", "r²SCAN relaxation, 128 runs (159 atoms): 116 to 1,027 s each on 16 vCPUs (AMD EPYC, Intel Xeon).", "HSE06 single point, 4 runs (159 atoms): 545 to 753 s each on 16 vCPUs (Intel Xeon)."]}